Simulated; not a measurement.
{"series": "A molecule breaks one of a surface atom's bonds (the etchant: HF; the surface: α-cristobalite SiO₂(101) with 4.9 Cl per nm²; the site: 1; the bond: to *O (a back bond); the atom's end groups: Cl; the atom's bonds to the solid: 3)", "what_changes": "the proton's relay", "about": "These values are gathered from the members' own records, and the series may have further members that aren't given here. A pair of members is compared in the methods that have both. The methods disagree on it if two put it in opposite orders, each by more than any stated margin, and it's otherwise too close to tell if one is within that margin. Signs are counted likewise. A percentage is null where the mean size is within the margin. Agreement between methods doesn't show that they're right.", "quantities": [{"quantity": "the barrier from the lowest earlier minimum on the surface to the saddle, in eV", "methods_and_checks": ["Plane-wave PAW DFT on slabs in VASP 6.6.1, with no zero-point terms. A learned potential proposed the structures, r²SCAN+rVV10 converged them, and any other method is a single point on those. Where 17 saddles from the same search were set against experiments, mostly for small molecules on silicon and metals, r²SCAN+rVV10's energy from the gas was off by 0.38 eV on average (70% of their mean size), and too low in 16. Against seven measured activation energies of eliminations from silanes, halodisilanes and germanes in the gas, r²SCAN+rVV10 with zero-point terms was off by 0.18 eV on average (8%), and missed our mark on the changes between like reactions (0.28 eV off, or about 100% of their mean size). On those molecules ωB97M-V (7%) and CCSD(T) (5%) met our marks. The highest step of one atom's removal didn't predict the measured activation energies of eight whole etches of Si and SiO₂, and missed our mark. Three of those, all by halogens or their atoms, had a stage for which no path to a stable product was found, and the other five were off by 0.8 eV on average (about 80%). These checks, and any counts of repeated searches, are from calculations in our DFT code, another code. The quickest 26 of 28 steps that were searched afresh in both codes had the same sort of outcome, though in one a search found only a part of the path. Their r²SCAN+rVV10 barriers and other energies differed by a mean 0.018 eV (under 2%), and by at most 0.05 eV but for two reaction energies (0.13 and 0.28 eV), whose searches probably found different products. The other 2 weren't compared. RPBE has no dispersion term, so can put a state that dispersion binds, as it does a large adsorbed molecule, far too high. The methods' agreement is therefore also counted without it. A value “on a cluster” is a hybrid's on the slab, corrected to the named method on a cluster that is cut from it, and so isn't independent of that hybrid's."], "members": [{"member": "HF", "r²SCAN+rVV10": 0.98, "CCSD(T) on a cluster": 1.19, "HSE06-D3(BJ)": 1.02, "rev-vdW-DF2": 1.02, "RPBE": 1.25, "ωB97M-V on a cluster": 1.05}, {"member": "H₂O", "r²SCAN+rVV10": 0.98, "CCSD(T) on a cluster": 1.01, "HSE06-D3(BJ)": 1.01, "rev-vdW-DF2": 1.01, "RPBE": 1.3, "ωB97M-V on a cluster": 0.97}, {"member": "NH₃", "r²SCAN+rVV10": 0.66, "CCSD(T) on a cluster": 0.82, "HSE06-D3(BJ)": 0.76, "rev-vdW-DF2": 0.66, "RPBE": 1.03, "ωB97M-V on a cluster": 0.73}, {"member": "none", "r²SCAN+rVV10": 1.26, "CCSD(T) on a cluster": 1.42, "HSE06-D3(BJ)": 1.29, "rev-vdW-DF2": 1.17, "RPBE": 1.29, "ωB97M-V on a cluster": 1.31}], "agreement": {"margin": 0.03, "all methods but CCSD(T) on a cluster and RPBE and ωB97M-V on a cluster": {"on_each_member's_sign": {"agree": 4, "disagree": 0}, "on_each_pair's_order": {"agree": 5, "disagree": 0, "too_close_to_tell": 1}}, "all methods": {"on_each_member's_sign": {"agree": 4, "disagree": 0}, "on_each_pair's_order": {"agree": 4, "disagree": 1, "too_close_to_tell": 1}}, "HSE06-D3(BJ) against r²SCAN+rVV10": {"on_each_member's_sign": {"agree": 4, "disagree": 0}, "on_each_pair's_order": {"agree": 5, "disagree": 0, "too_close_to_tell": 1}, "mean_difference": 0.05, "mean_absolute_difference_as_percent_of_the_mean_size": 5.2, "mean_absolute_difference_in_changes_between_members_as_percent_of_their_mean_size": 12.2}, "rev-vdW-DF2 against r²SCAN+rVV10": {"on_each_member's_sign": {"agree": 4, "disagree": 0}, "on_each_pair's_order": {"agree": 5, "disagree": 0, "too_close_to_tell": 1}, "mean_difference": -0.005, "mean_absolute_difference_as_percent_of_the_mean_size": 4.1, "mean_absolute_difference_in_changes_between_members_as_percent_of_their_mean_size": 23.3}, "CCSD(T) on a cluster against r²SCAN+rVV10": {"on_each_member's_sign": {"agree": 4, "disagree": 0}, "on_each_pair's_order": {"agree": 5, "disagree": 0, "too_close_to_tell": 1}, "mean_difference": 0.14, "mean_absolute_difference_as_percent_of_the_mean_size": 14.4, "mean_absolute_difference_in_changes_between_members_as_percent_of_their_mean_size": 30.0}, "RPBE against r²SCAN+rVV10": {"on_each_member's_sign": {"agree": 4, "disagree": 0}, "on_each_pair's_order": {"agree": 4, "disagree": 0, "too_close_to_tell": 2}, "mean_difference": 0.248, "mean_absolute_difference_as_percent_of_the_mean_size": 25.5, "mean_absolute_difference_in_changes_between_members_as_percent_of_their_mean_size": 59.4}, "ωB97M-V on a cluster against r²SCAN+rVV10": {"on_each_member's_sign": {"agree": 4, "disagree": 0}, "on_each_pair's_order": {"agree": 5, "disagree": 0, "too_close_to_tell": 1}, "mean_difference": 0.045, "mean_absolute_difference_as_percent_of_the_mean_size": 5.2, "mean_absolute_difference_in_changes_between_members_as_percent_of_their_mean_size": 14.4}}}, {"quantity": "the largest rise on the whole way from the reactants to the products, any desorption included, in eV", "methods_and_checks": ["Plane-wave PAW DFT on slabs in VASP 6.6.1, with no zero-point terms. A learned potential proposed the structures, r²SCAN+rVV10 converged them, and any other method is a single point on those. Where 17 saddles from the same search were set against experiments, mostly for small molecules on silicon and metals, r²SCAN+rVV10's energy from the gas was off by 0.38 eV on average (70% of their mean size), and too low in 16. Against seven measured activation energies of eliminations from silanes, halodisilanes and germanes in the gas, r²SCAN+rVV10 with zero-point terms was off by 0.18 eV on average (8%), and missed our mark on the changes between like reactions (0.28 eV off, or about 100% of their mean size). On those molecules ωB97M-V (7%) and CCSD(T) (5%) met our marks. The highest step of one atom's removal didn't predict the measured activation energies of eight whole etches of Si and SiO₂, and missed our mark. Three of those, all by halogens or their atoms, had a stage for which no path to a stable product was found, and the other five were off by 0.8 eV on average (about 80%). These checks, and any counts of repeated searches, are from calculations in our DFT code, another code. The quickest 26 of 28 steps that were searched afresh in both codes had the same sort of outcome, though in one a search found only a part of the path. Their r²SCAN+rVV10 barriers and other energies differed by a mean 0.018 eV (under 2%), and by at most 0.05 eV but for two reaction energies (0.13 and 0.28 eV), whose searches probably found different products. The other 2 weren't compared. RPBE has no dispersion term, so can put a state that dispersion binds, as it does a large adsorbed molecule, far too high. The methods' agreement is therefore also counted without it. A value “on a cluster” is a hybrid's on the slab, corrected to the named method on a cluster that is cut from it, and so isn't independent of that hybrid's."], "members": [{"member": "HF", "note": "It includes the relay's own desorption. In r²SCAN+rVV10 its surface after the step lies 0.88 eV above the lowest product found, so a better way to the gas may need up to that much less.", "r²SCAN+rVV10": 1.16, "CCSD(T) on a cluster": 1.19, "HSE06-D3(BJ)": 1.16, "rev-vdW-DF2": 1.18, "RPBE": 1.28, "ωB97M-V on a cluster": 1.14}, {"member": "H₂O", "note": "It includes the relay's own desorption. In r²SCAN+rVV10 its surface after the step lies 0.88 eV above the lowest product found, so a better way to the gas may need up to that much less.", "r²SCAN+rVV10": 1.37, "CCSD(T) on a cluster": 1.31, "HSE06-D3(BJ)": 1.35, "rev-vdW-DF2": 1.36, "RPBE": 1.33, "ωB97M-V on a cluster": 1.32}, {"member": "NH₃", "note": "It includes the relay's own desorption. In r²SCAN+rVV10 its surface after the step lies 0.48 eV above the lowest product found, so a better way to the gas may need up to that much less.", "r²SCAN+rVV10": 1.15, "CCSD(T) on a cluster": 1.06, "HSE06-D3(BJ)": 1.15, "rev-vdW-DF2": 1.14, "RPBE": 1.03, "ωB97M-V on a cluster": 1.07}, {"member": "none", "r²SCAN+rVV10": 1.26, "CCSD(T) on a cluster": 1.42, "HSE06-D3(BJ)": 1.29, "rev-vdW-DF2": 1.17, "RPBE": 1.42, "ωB97M-V on a cluster": 1.31}], "agreement": {"margin": 0.03, "all methods but CCSD(T) on a cluster and RPBE and ωB97M-V on a cluster": {"on_each_member's_sign": {"agree": 4, "disagree": 0}, "on_each_pair's_order": {"agree": 3, "disagree": 0, "too_close_to_tell": 3}}, "all methods": {"on_each_member's_sign": {"agree": 4, "disagree": 0}, "on_each_pair's_order": {"agree": 2, "disagree": 1, "too_close_to_tell": 3}}, "HSE06-D3(BJ) against r²SCAN+rVV10": {"on_each_member's_sign": {"agree": 4, "disagree": 0}, "on_each_pair's_order": {"agree": 5, "disagree": 0, "too_close_to_tell": 1}, "mean_difference": 0.0025, "mean_absolute_difference_as_percent_of_the_mean_size": 1.0, "mean_absolute_difference_in_changes_between_members_as_percent_of_their_mean_size": 19.7}, "rev-vdW-DF2 against r²SCAN+rVV10": {"on_each_member's_sign": {"agree": 4, "disagree": 0}, "on_each_pair's_order": {"agree": 3, "disagree": 0, "too_close_to_tell": 3}, "mean_difference": -0.0225, "mean_absolute_difference_as_percent_of_the_mean_size": 2.6, "mean_absolute_difference_in_changes_between_members_as_percent_of_their_mean_size": 43.4}, "CCSD(T) on a cluster against r²SCAN+rVV10": {"on_each_member's_sign": {"agree": 4, "disagree": 0}, "on_each_pair's_order": {"agree": 4, "disagree": 1, "too_close_to_tell": 1}, "mean_difference": 0.01, "mean_absolute_difference_as_percent_of_the_mean_size": 6.9, "mean_absolute_difference_in_changes_between_members_as_percent_of_their_mean_size": 110.5}, "RPBE against r²SCAN+rVV10": {"on_each_member's_sign": {"agree": 4, "disagree": 0}, "on_each_pair's_order": {"agree": 4, "disagree": 1, "too_close_to_tell": 1}, "mean_difference": 0.03, "mean_absolute_difference_as_percent_of_the_mean_size": 8.9, "mean_absolute_difference_in_changes_between_members_as_percent_of_their_mean_size": 131.6}, "ωB97M-V on a cluster against r²SCAN+rVV10": {"on_each_member's_sign": {"agree": 4, "disagree": 0}, "on_each_pair's_order": {"agree": 4, "disagree": 0, "too_close_to_tell": 2}, "mean_difference": -0.025, "mean_absolute_difference_as_percent_of_the_mean_size": 4.0, "mean_absolute_difference_in_changes_between_members_as_percent_of_their_mean_size": 55.3}}}, {"quantity": "the saddle's energy from the gas, in eV", "methods_and_checks": ["Plane-wave PAW DFT on slabs in VASP 6.6.1, with no zero-point terms. A learned potential proposed the structures, r²SCAN+rVV10 converged them, and any other method is a single point on those. Where 17 saddles from the same search were set against experiments, mostly for small molecules on silicon and metals, r²SCAN+rVV10's energy from the gas was off by 0.38 eV on average (70% of their mean size), and too low in 16. Against seven measured activation energies of eliminations from silanes, halodisilanes and germanes in the gas, r²SCAN+rVV10 with zero-point terms was off by 0.18 eV on average (8%), and missed our mark on the changes between like reactions (0.28 eV off, or about 100% of their mean size). On those molecules ωB97M-V (7%) and CCSD(T) (5%) met our marks. The highest step of one atom's removal didn't predict the measured activation energies of eight whole etches of Si and SiO₂, and missed our mark. Three of those, all by halogens or their atoms, had a stage for which no path to a stable product was found, and the other five were off by 0.8 eV on average (about 80%). These checks, and any counts of repeated searches, are from calculations in our DFT code, another code. The quickest 26 of 28 steps that were searched afresh in both codes had the same sort of outcome, though in one a search found only a part of the path. Their r²SCAN+rVV10 barriers and other energies differed by a mean 0.018 eV (under 2%), and by at most 0.05 eV but for two reaction energies (0.13 and 0.28 eV), whose searches probably found different products. The other 2 weren't compared. RPBE has no dispersion term, so can put a state that dispersion binds, as it does a large adsorbed molecule, far too high. The methods' agreement is therefore also counted without it. A value “on a cluster” is a hybrid's on the slab, corrected to the named method on a cluster that is cut from it, and so isn't independent of that hybrid's."], "members": [{"member": "HF", "r²SCAN+rVV10": 0.3, "CCSD(T) on a cluster": 0.71, "HSE06-D3(BJ)": 0.5, "rev-vdW-DF2": 0.46, "RPBE": 1.25, "ωB97M-V on a cluster": 0.52}, {"member": "H₂O", "r²SCAN+rVV10": 0.1, "CCSD(T) on a cluster": 0.36, "HSE06-D3(BJ)": 0.3, "rev-vdW-DF2": 0.27, "RPBE": 1.2, "ωB97M-V on a cluster": 0.26}, {"member": "NH₃", "r²SCAN+rVV10": -0.4, "CCSD(T) on a cluster": 0.01, "HSE06-D3(BJ)": -0.15, "rev-vdW-DF2": -0.28, "RPBE": 0.77, "ωB97M-V on a cluster": -0.14}, {"member": "none", "r²SCAN+rVV10": 0.97, "CCSD(T) on a cluster": 1.24, "HSE06-D3(BJ)": 1.11, "rev-vdW-DF2": 0.95, "RPBE": 1.42, "ωB97M-V on a cluster": 1.11}], "agreement": {"margin": 0.03, "all methods but CCSD(T) on a cluster and RPBE and ωB97M-V on a cluster": {"on_each_member's_sign": {"agree": 4, "disagree": 0}, "on_each_pair's_order": {"agree": 6, "disagree": 0}}, "all methods": {"on_each_member's_sign": {"agree": 3, "disagree": 1}, "on_each_pair's_order": {"agree": 6, "disagree": 0}}, "HSE06-D3(BJ) against r²SCAN+rVV10": {"on_each_member's_sign": {"agree": 4, "disagree": 0}, "on_each_pair's_order": {"agree": 6, "disagree": 0}, "mean_difference": 0.198, "mean_absolute_difference_as_percent_of_the_mean_size": 44.6, "mean_absolute_difference_in_changes_between_members_as_percent_of_their_mean_size": 7.7}, "rev-vdW-DF2 against r²SCAN+rVV10": {"on_each_member's_sign": {"agree": 4, "disagree": 0}, "on_each_pair's_order": {"agree": 6, "disagree": 0}, "mean_difference": 0.108, "mean_absolute_difference_as_percent_of_the_mean_size": 26.6, "mean_absolute_difference_in_changes_between_members_as_percent_of_their_mean_size": 14.2}, "CCSD(T) on a cluster against r²SCAN+rVV10": {"on_each_member's_sign": {"agree": 3, "disagree": 0, "too_close_to_tell": 1}, "on_each_pair's_order": {"agree": 6, "disagree": 0}, "mean_difference": 0.338, "mean_absolute_difference_as_percent_of_the_mean_size": 76.3, "mean_absolute_difference_in_changes_between_members_as_percent_of_their_mean_size": 13.7}, "RPBE against r²SCAN+rVV10": {"on_each_member's_sign": {"agree": 3, "disagree": 1}, "on_each_pair's_order": {"agree": 6, "disagree": 0}, "mean_difference": 0.917, "mean_absolute_difference_as_percent_of_the_mean_size": 207.3, "mean_absolute_difference_in_changes_between_members_as_percent_of_their_mean_size": 53.6}, "ωB97M-V on a cluster against r²SCAN+rVV10": {"on_each_member's_sign": {"agree": 4, "disagree": 0}, "on_each_pair's_order": {"agree": 6, "disagree": 0}, "mean_difference": 0.195, "mean_absolute_difference_as_percent_of_the_mean_size": 44.1, "mean_absolute_difference_in_changes_between_members_as_percent_of_their_mean_size": 9.7}}}, {"quantity": "the adsorption energy, in eV", "methods_and_checks": ["Plane-wave PAW DFT on slabs in VASP 6.6.1, with no zero-point terms. A learned potential proposed the structures, r²SCAN+rVV10 converged them, and any other method is a single point on those. Where 17 saddles from the same search were set against experiments, mostly for small molecules on silicon and metals, r²SCAN+rVV10's energy from the gas was off by 0.38 eV on average (70% of their mean size), and too low in 16. Against seven measured activation energies of eliminations from silanes, halodisilanes and germanes in the gas, r²SCAN+rVV10 with zero-point terms was off by 0.18 eV on average (8%), and missed our mark on the changes between like reactions (0.28 eV off, or about 100% of their mean size). On those molecules ωB97M-V (7%) and CCSD(T) (5%) met our marks. The highest step of one atom's removal didn't predict the measured activation energies of eight whole etches of Si and SiO₂, and missed our mark. Three of those, all by halogens or their atoms, had a stage for which no path to a stable product was found, and the other five were off by 0.8 eV on average (about 80%). These checks, and any counts of repeated searches, are from calculations in our DFT code, another code. The quickest 26 of 28 steps that were searched afresh in both codes had the same sort of outcome, though in one a search found only a part of the path. Their r²SCAN+rVV10 barriers and other energies differed by a mean 0.018 eV (under 2%), and by at most 0.05 eV but for two reaction energies (0.13 and 0.28 eV), whose searches probably found different products. The other 2 weren't compared. RPBE has no dispersion term, so can put a state that dispersion binds, as it does a large adsorbed molecule, far too high. The methods' agreement is therefore also counted without it. A value “on a cluster” is a hybrid's on the slab, corrected to the named method on a cluster that is cut from it, and so isn't independent of that hybrid's."], "members": [{"member": "HF", "r²SCAN+rVV10": -0.68, "CCSD(T) on a cluster": -0.48, "HSE06-D3(BJ)": -0.52, "rev-vdW-DF2": -0.56, "RPBE": 0.0, "ωB97M-V on a cluster": -0.53}, {"member": "H₂O", "r²SCAN+rVV10": -0.88, "CCSD(T) on a cluster": -0.65, "HSE06-D3(BJ)": -0.71, "rev-vdW-DF2": -0.74, "RPBE": -0.1, "ωB97M-V on a cluster": -0.71}, {"member": "NH₃", "r²SCAN+rVV10": -1.06, "CCSD(T) on a cluster": -0.81, "HSE06-D3(BJ)": -0.91, "rev-vdW-DF2": -0.94, "RPBE": -0.27, "ωB97M-V on a cluster": -0.87}, {"member": "none", "r²SCAN+rVV10": -0.29, "CCSD(T) on a cluster": -0.19, "HSE06-D3(BJ)": -0.19, "rev-vdW-DF2": -0.21, "RPBE": 0.13, "ωB97M-V on a cluster": -0.21}], "agreement": {"margin": 0.03, "all methods but CCSD(T) on a cluster and RPBE and ωB97M-V on a cluster": {"on_each_member's_sign": {"agree": 4, "disagree": 0}, "on_each_pair's_order": {"agree": 6, "disagree": 0}}, "all methods": {"on_each_member's_sign": {"agree": 2, "disagree": 1, "too_close_to_tell": 1}, "on_each_pair's_order": {"agree": 6, "disagree": 0}}, "HSE06-D3(BJ) against r²SCAN+rVV10": {"on_each_member's_sign": {"agree": 4, "disagree": 0}, "on_each_pair's_order": {"agree": 6, "disagree": 0}, "mean_difference": 0.145, "mean_absolute_difference_as_percent_of_the_mean_size": 19.9, "mean_absolute_difference_in_changes_between_members_as_percent_of_their_mean_size": 8.8}, "rev-vdW-DF2 against r²SCAN+rVV10": {"on_each_member's_sign": {"agree": 4, "disagree": 0}, "on_each_pair's_order": {"agree": 6, "disagree": 0}, "mean_difference": 0.115, "mean_absolute_difference_as_percent_of_the_mean_size": 15.8, "mean_absolute_difference_in_changes_between_members_as_percent_of_their_mean_size": 7.2}, "CCSD(T) on a cluster against r²SCAN+rVV10": {"on_each_member's_sign": {"agree": 4, "disagree": 0}, "on_each_pair's_order": {"agree": 6, "disagree": 0}, "mean_difference": 0.195, "mean_absolute_difference_as_percent_of_the_mean_size": 26.8, "mean_absolute_difference_in_changes_between_members_as_percent_of_their_mean_size": 19.1}, "RPBE against r²SCAN+rVV10": {"on_each_member's_sign": {"agree": 2, "disagree": 1, "too_close_to_tell": 1}, "on_each_pair's_order": {"agree": 6, "disagree": 0}, "mean_difference": 0.667, "mean_absolute_difference_as_percent_of_the_mean_size": 91.8, "mean_absolute_difference_in_changes_between_members_as_percent_of_their_mean_size": 48.2}, "ωB97M-V on a cluster against r²SCAN+rVV10": {"on_each_member's_sign": {"agree": 4, "disagree": 0}, "on_each_pair's_order": {"agree": 6, "disagree": 0}, "mean_difference": 0.148, "mean_absolute_difference_as_percent_of_the_mean_size": 20.3, "mean_absolute_difference_in_changes_between_members_as_percent_of_their_mean_size": 13.9}}}, {"quantity": "the reaction energy, in eV", "methods_and_checks": ["Plane-wave PAW DFT on slabs in VASP 6.6.1, with no zero-point terms. A learned potential proposed the structures, r²SCAN+rVV10 converged them, and any other method is a single point on those. Where 17 saddles from the same search were set against experiments, mostly for small molecules on silicon and metals, r²SCAN+rVV10's energy from the gas was off by 0.38 eV on average (70% of their mean size), and too low in 16. Against seven measured activation energies of eliminations from silanes, halodisilanes and germanes in the gas, r²SCAN+rVV10 with zero-point terms was off by 0.18 eV on average (8%), and missed our mark on the changes between like reactions (0.28 eV off, or about 100% of their mean size). On those molecules ωB97M-V (7%) and CCSD(T) (5%) met our marks. The highest step of one atom's removal didn't predict the measured activation energies of eight whole etches of Si and SiO₂, and missed our mark. Three of those, all by halogens or their atoms, had a stage for which no path to a stable product was found, and the other five were off by 0.8 eV on average (about 80%). These checks, and any counts of repeated searches, are from calculations in our DFT code, another code. The quickest 26 of 28 steps that were searched afresh in both codes had the same sort of outcome, though in one a search found only a part of the path. Their r²SCAN+rVV10 barriers and other energies differed by a mean 0.018 eV (under 2%), and by at most 0.05 eV but for two reaction energies (0.13 and 0.28 eV), whose searches probably found different products. The other 2 weren't compared. RPBE has no dispersion term, so can put a state that dispersion binds, as it does a large adsorbed molecule, far too high. The methods' agreement is therefore also counted without it. A value “on a cluster” is a hybrid's on the slab, corrected to the named method on a cluster that is cut from it, and so isn't independent of that hybrid's. A relay comes back unchanged, so it can't change this energy. Any differences here only show which forms of the surface and the product each case's search found."], "members": [{"member": "HF", "note": "It's to the lowest product found, which is at another bond or site than the path. The path's own is +0.48 eV in r²SCAN+rVV10.", "r²SCAN+rVV10": -0.4, "HSE06-D3(BJ)": -0.22, "rev-vdW-DF2": -0.29, "RPBE": 0.08}, {"member": "H₂O", "note": "It's to the lowest product found, which is at another bond or site than the path. The path's own is +0.48 eV in r²SCAN+rVV10.", "r²SCAN+rVV10": -0.4, "HSE06-D3(BJ)": -0.22, "rev-vdW-DF2": -0.29, "RPBE": 0.08}, {"member": "NH₃", "note": "It's to the lowest product found, which is at another bond or site than the path. The path's own is +0.09 eV in r²SCAN+rVV10.", "r²SCAN+rVV10": -0.39, "HSE06-D3(BJ)": -0.22, "rev-vdW-DF2": -0.28, "RPBE": 0.07}, {"member": "none", "note": "It's to the lowest product found, which is at another bond or site than the path. The path's own is +0.48 eV in r²SCAN+rVV10.", "r²SCAN+rVV10": -0.4, "HSE06-D3(BJ)": -0.22, "rev-vdW-DF2": -0.29, "RPBE": 0.08}], "agreement": {"margin": 0.03, "all methods but RPBE": {"on_each_member's_sign": {"agree": 4, "disagree": 0}, "on_each_pair's_order": {"agree": 0, "disagree": 0, "too_close_to_tell": 6}}, "all methods": {"on_each_member's_sign": {"agree": 0, "disagree": 4}, "on_each_pair's_order": {"agree": 0, "disagree": 0, "too_close_to_tell": 6}}, "HSE06-D3(BJ) against r²SCAN+rVV10": {"on_each_member's_sign": {"agree": 4, "disagree": 0}, "on_each_pair's_order": {"agree": 0, "disagree": 0, "too_close_to_tell": 6}, "mean_difference": 0.178, "mean_absolute_difference_as_percent_of_the_mean_size": 44.7, "mean_absolute_difference_in_changes_between_members_as_percent_of_their_mean_size": null}, "rev-vdW-DF2 against r²SCAN+rVV10": {"on_each_member's_sign": {"agree": 4, "disagree": 0}, "on_each_pair's_order": {"agree": 0, "disagree": 0, "too_close_to_tell": 6}, "mean_difference": 0.11, "mean_absolute_difference_as_percent_of_the_mean_size": 27.7, "mean_absolute_difference_in_changes_between_members_as_percent_of_their_mean_size": null}, "RPBE against r²SCAN+rVV10": {"on_each_member's_sign": {"agree": 0, "disagree": 4}, "on_each_pair's_order": {"agree": 0, "disagree": 0, "too_close_to_tell": 6}, "mean_difference": 0.475, "mean_absolute_difference_as_percent_of_the_mean_size": 119.5, "mean_absolute_difference_in_changes_between_members_as_percent_of_their_mean_size": null}}}]}